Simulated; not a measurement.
{"material": "Pm-3m LaSn₃(100) on P-6m2 WN(0001)", "family": "joints between two conductors", "design": {"substrate": "WN", "film": "LaSn3", "fit": 1}, "method": "One abrupt interface between two stoichiometric slabs in vacuum, at 0 K, with the film strained to the substrate. Indices are on the axes of each space group's standard setting. Each crystal was relaxed beforehand in r²SCAN+rVV10 in VASP. The learned potential PET-MAD ranked its faces and endings, and with D3 chose the arrangement, and but for magnetic metals and some other magnets set the film's thinning and inner displacements and each slab's far face, which DFT holds as they are. r²SCAN+rVV10 in our DFT code (PAW, 480 eV, dipole correction) relaxed up to 6 Å on each side of the interface, and the same atoms of each slab alone, for up to three pairs of endings. The values are those of the pair with the highest work of separation less the cost of its two cuts, which is the potential's less what the bare slabs gain in DFT.", "check_against_measurements": {"summary": "The works were compared with published values for 30 pairs. The 6 pairs of solid elements, whose values rest on estimated surface energies, were 0.27 J/m² off (root mean square), but the 24 of a metal on a carbide, nitride or boride, mostly measured as liquid drops and then raised by 28% (the median by which the solid metals' calculated surface energies exceed their liquids' measured surface tensions), were 1.3 J/m² too high on average, and their differences hardly beat predicting none (1.15 against 1.26 J/m²). The work functions of 41 faces, nearly all of elements, were 0.31 eV off, and 0.11 eV too low on average. Works between other compounds, and the distance, are unchecked. About a fifth of the library was added after this comparison: most of its magnets, ordered alloys and semimetals, every crystal of over 24 atoms, and those with Pr, Nd or a noble gas.", "properties": {"work of separation": {"bar": "missed, with an error in a change of 1.18 J/m², against a bar of 0.45 and 1.44 for predicting no change", "least_change_taken_as_resolved": "1.45 J/m²"}, "contact potential": {"bar": "missed, with an error in a change of 0.41 eV, against a bar of 0.30 and 0.82 for predicting no change", "least_change_taken_as_resolved": "0.45 eV"}}}, "warnings": ["Nothing tests how far the two crystals would react in time, or whether this interface could be grown. Other faces, endings or oxygen contents can give very different values."], "substrate": {"formula": "WN", "space_group": "P-6m2", "lattice_lengths_A": [2.845, 2.845, 2.888], "face": "(0001)", "cells_in_the_ending": 1, "outer_planes_before_relaxing": "W, N at 1.4 Å, W at 2.9 Å", "on_the_relaxed_bare_face": "each element's outermost atom lies at a depth of 0.0 Å for W and 1.4 Å for N", "bare_work_function_eV": 5.32}, "film": {"formula": "LaSn3", "space_group": "Pm-3m", "lattice_lengths_A": [4.781, 4.781, 4.781], "face": "(100)", "cells_in_the_ending": 1, "outer_planes_before_relaxing": "Sn₂, LaSn at 2.4 Å", "on_the_relaxed_bare_face": "each element's outermost atom lies at a depth of 0.0 Å for Sn and 2.5 Å for La", "note": "The lattice lengths are the unstrained crystal's, and the bare levels the strained film's.", "bare_work_function_eV": 4.5}, "fit": "3 cells of LaSn₃(100) on 10 of WN(0001), with [010] along [1-100], in 70.1 Å² and 116 atoms; the film is strained by +3.1% and −0.8% in the plane and −1.0% along its normal", "values": {"work_of_separation_J_per_m2": 3.62, "shortest_distance_across_A": 2.72, "contact_potential_eV": -0.82}, "standard_errors": {}, "definitions": {"work_of_separation_J_per_m2": "The energy to part the interface into two relaxed slabs, with the film still strained.", "shortest_distance_across_A": "The shortest distance between an atom of the substrate and one of the film.", "contact_potential_eV": "The film's work function less the substrate's, on the bare faces that join."}, "search": ["the learned potential PET-MAD, with D3's dispersion, relaxed 32 placings of 4 pairs of endings, and has a work of separation of 3.16 J/m² for this one", "WN ends, before relaxing and in one cell of its face, in W, N at 1.4 Å, W at 2.9 Å", "LaSn₃ ends, before relaxing and in one cell of its face, in Sn₂, LaSn at 2.4 Å"], "other_endings": ["in the same DFT with WN ending in N, W at 1.4 Å, N at 2.9 Å and LaSn₃ ending in LaSn, Sn₂ at 2.4 Å, which ranks 0.29 J/m² behind: contact potential −3.75 eV and work of separation 3.35 J/m², with a bare work function of 7.13 eV for WN, a bare work function of 3.38 eV for LaSn₃ and La–N nearest across (its joined cell's furthest atom, of La, moved 0.63 Å)", "in the same DFT with LaSn₃ ending in LaSn, Sn₂ at 2.4 Å, which ranks 0.45 J/m² behind: contact potential −1.94 eV and work of separation 3.16 J/m², with a bare work function of 3.38 eV for LaSn₃ and Sn–W nearest across (its joined cell's furthest atom, of Sn, moved 0.58 Å)"], "bonding": "shortest distance across 2.72 Å (Sn–W, the film's atom first); contacts within 1.17 times their covalent radii and 0.7 Å of both atoms' shortest: Sn–W 25.7 per nm² at 2.72–3.11 Å", "structure": {"cell_A": [[0.0, 4.927, 0.0], [-14.224, 0.0, 0.0], [0.0, 0.0, 38.4]], "symbols": "N W N W N W N W N W N W N W N W N W N W N W N W N W N W N W N W N W N W N W N W N W N W N W N W N W N W N W N W N W N W N W N W N W N W N W N W N W N W N W N W La Sn Sn Sn La Sn Sn Sn La Sn Sn Sn La Sn Sn Sn La Sn Sn Sn La Sn Sn Sn La Sn Sn Sn La Sn Sn Sn La Sn Sn Sn", "substrate_atoms": 80, "positions_from_the_learned_potential_A": [[-11.37, 1.65, 7.32], [-11.37, 0.0, 8.45], [-11.38, 1.64, 9.99], [-11.38, 0.0, 11.36], [-11.38, 1.64, 12.79], [-11.38, 0.0, 14.23], [-11.39, 1.64, 15.63], [-11.4, 4.91, 17.12], [-12.8, 4.11, 7.32], [-12.8, 2.47, 8.45], [-12.8, 4.11, 9.99], [-12.8, 2.47, 11.36], [-12.8, 4.11, 12.79], [-12.8, 2.47, 14.23], [-12.8, 4.11, 15.64], [-12.79, 2.46, 17.09], [-8.53, 1.65, 7.32], [-8.53, 0.0, 8.45], [-8.53, 1.64, 9.99], [-8.53, 0.0, 11.36], [-8.54, 1.64, 12.79], [-8.54, 4.92, 14.23], [-8.54, 1.62, 15.62], [-8.54, 4.9, 17.06], [-9.95, 4.11, 7.32], [-9.95, 2.47, 8.45], [-9.95, 4.11, 9.99], [-9.96, 2.47, 11.36], [-9.96, 4.11, 12.79], [-9.96, 2.46, 14.22], [-9.97, 4.09, 15.62], [-9.95, 2.45, 17.08], [-5.68, 1.65, 7.32], [-5.68, 0.0, 8.45], [-5.69, 1.64, 9.99], [-5.69, 0.0, 11.36], [-5.69, 1.64, 12.79], [-5.69, 4.93, 14.23], [-5.69, 1.64, 15.63], [-5.67, 4.91, 17.12], [-7.11, 4.11, 7.32], [-7.11, 2.47, 8.45], [-7.11, 4.11, 9.99], [-7.11, 2.47, 11.36], [-7.11, 4.11, 12.79], [-7.11, 2.46, 14.22], [-7.11, 4.09, 15.62], [-7.13, 2.45, 17.08], [-2.84, 1.65, 7.32], [-2.84, 0.0, 8.45], [-2.84, 1.64, 9.99], [-2.84, 0.0, 11.36], [-2.85, 1.64, 12.79], [-2.85, 4.92, 14.22], [-2.85, 1.64, 15.62], [-2.84, 4.92, 17.07], [-4.26, 4.11, 7.32], [-4.26, 2.47, 8.45], [-4.26, 4.11, 9.99], [-4.27, 2.47, 11.36], [-4.27, 4.11, 12.79], [-4.27, 2.46, 14.23], [-4.28, 4.11, 15.64], [-4.29, 2.46, 17.09], [-14.22, 1.65, 7.32], [-14.22, 0.0, 8.45], [-14.22, 1.64, 9.99], [-14.22, 0.0, 11.36], [-14.22, 1.64, 12.78], [-0.0, 4.92, 14.22], [-0.0, 1.63, 15.62], [-0.01, 4.92, 17.07], [-1.42, 4.11, 7.32], [-1.42, 2.47, 8.45], [-1.42, 4.11, 9.99], [-1.42, 2.47, 11.36], [-1.42, 4.11, 12.79], [-1.43, 2.46, 14.22], [-1.43, 4.09, 15.62], [-1.43, 2.44, 17.08], [-1.44, 1.12, 31.07], [-13.29, 3.58, 31.08], [-13.29, 1.13, 28.84], [-1.44, 3.59, 28.85], [-1.43, 1.12, 26.53], [-13.29, 3.58, 26.53], [-13.29, 1.12, 24.16], [-1.43, 3.58, 24.16], [-1.44, 1.17, 21.78], [-13.3, 3.58, 22.04], [-13.16, 0.99, 19.43], [-1.43, 3.85, 19.41], [-10.92, 1.12, 31.07], [-8.55, 3.58, 31.08], [-8.54, 1.13, 28.84], [-10.92, 3.59, 28.85], [-10.91, 1.12, 26.53], [-8.54, 3.58, 26.53], [-8.54, 1.12, 24.16], [-10.91, 3.58, 24.16], [-10.91, 1.09, 21.81], [-8.54, 3.59, 21.97], [-8.55, 1.48, 19.39], [-11.09, 3.43, 19.47], [-6.18, 1.12, 31.07], [-3.81, 3.58, 31.08], [-3.8, 1.13, 28.84], [-6.18, 3.59, 28.85], [-6.17, 1.12, 26.53], [-3.8, 3.58, 26.53], [-3.8, 1.12, 24.16], [-6.17, 3.58, 24.16], [-6.19, 1.08, 21.81], [-3.79, 3.57, 22.03], [-3.94, 0.99, 19.43], [-6.0, 3.43, 19.47]], "relaxed_positions_A": [[-11.37, 1.65, 7.32], [-11.37, 0.0, 8.45], [-11.38, 1.64, 9.99], [-11.38, 0.0, 11.36], [-11.38, 1.64, 12.79], [-11.38, 0.0, 14.24], [-11.38, 1.65, 15.66], [-11.4, 4.92, 17.12], [-12.8, 4.11, 7.32], [-12.8, 2.47, 8.45], [-12.8, 4.11, 9.99], [-12.8, 2.47, 11.36], [-12.8, 4.1, 12.79], [-12.8, 2.46, 14.24], [-12.79, 4.13, 15.66], [-12.78, 2.46, 17.11], [-8.53, 1.65, 7.32], [-8.53, 0.0, 8.45], [-8.53, 1.64, 9.99], [-8.53, 0.0, 11.36], [-8.53, 1.63, 12.81], [-8.53, 4.93, 14.24], [-8.53, 1.65, 15.64], [-8.53, 4.94, 17.07], [-9.95, 4.11, 7.32], [-9.95, 2.47, 8.45], [-9.95, 4.11, 9.99], [-9.96, 2.47, 11.36], [-9.96, 4.11, 12.8], [-9.97, 2.46, 14.23], [-9.98, 4.11, 15.65], [-9.94, 2.48, 17.09], [-5.68, 1.65, 7.32], [-5.68, 0.0, 8.45], [-5.69, 1.64, 9.99], [-5.69, 0.0, 11.36], [-5.69, 1.64, 12.79], [-5.68, 4.93, 14.24], [-5.68, 1.65, 15.66], [-5.67, 4.92, 17.12], [-7.11, 4.11, 7.32], [-7.11, 2.47, 8.45], [-7.11, 4.11, 9.99], [-7.11, 2.47, 11.36], [-7.11, 4.11, 12.8], [-7.1, 2.46, 14.23], [-7.09, 4.11, 15.65], [-7.13, 2.48, 17.09], [-2.84, 1.65, 7.32], [-2.84, 0.0, 8.45], [-2.84, 1.64, 9.99], [-2.84, 0.0, 11.36], [-2.85, 1.64, 12.8], [-2.85, 4.92, 14.24], [-2.85, 1.65, 15.65], [-2.83, 4.93, 17.1], [-4.26, 4.11, 7.32], [-4.26, 2.47, 8.45], [-4.26, 4.11, 9.99], [-4.27, 2.47, 11.36], [-4.27, 4.11, 12.79], [-4.27, 2.46, 14.24], [-4.28, 4.13, 15.66], [-4.29, 2.46, 17.11], [-14.22, 1.65, 7.32], [-14.22, 0.0, 8.45], [-14.22, 1.64, 9.99], [-14.22, 0.0, 11.36], [-14.22, 1.64, 12.8], [0.01, 4.92, 14.24], [0.01, 1.65, 15.65], [-0.02, 4.93, 17.1], [-1.42, 4.11, 7.32], [-1.42, 2.47, 8.45], [-1.42, 4.11, 9.99], [-1.42, 2.47, 11.36], [-1.42, 4.1, 12.81], [-1.42, 2.46, 14.23], [-1.42, 4.09, 15.64], [-1.42, 2.48, 17.11], [-1.43, 1.11, 31.31], [-13.29, 3.57, 31.32], [-13.28, 1.12, 29.08], [-1.43, 3.58, 29.09], [-1.42, 1.11, 26.77], [-13.28, 3.57, 26.77], [-13.28, 1.11, 24.4], [-1.42, 3.57, 24.4], [-1.42, 1.14, 21.93], [-13.29, 3.57, 22.3], [-13.15, 1.01, 19.47], [-1.42, 3.83, 19.47], [-10.91, 1.11, 31.31], [-8.54, 3.57, 31.32], [-8.54, 1.12, 29.08], [-10.91, 3.58, 29.09], [-10.91, 1.11, 26.77], [-8.54, 3.57, 26.77], [-8.54, 1.11, 24.4], [-10.91, 3.57, 24.4], [-10.9, 1.1, 21.97], [-8.54, 3.57, 22.24], [-8.54, 1.44, 19.42], [-11.11, 3.43, 19.49], [-6.17, 1.11, 31.31], [-3.8, 3.57, 31.32], [-3.8, 1.12, 29.08], [-6.17, 3.58, 29.09], [-6.17, 1.11, 26.77], [-3.8, 3.57, 26.77], [-3.8, 1.11, 24.4], [-6.17, 3.57, 24.4], [-6.17, 1.1, 21.97], [-3.78, 3.57, 22.3], [-3.92, 1.01, 19.47], [-5.96, 3.43, 19.49]], "largest_force_eV_per_A": 0.055}, "run_times": ["structure search with the learned potential PET-MAD and D3 (116 atoms): 238 s on 16 vCPUs (AMD EPYC).", "r²SCAN+rVV10 relaxation of a slab in our DFT code, 7 runs (36 to 116 atoms): 63 to 856 s each on 16 vCPUs (AMD EPYC, Intel Xeon).", "r²SCAN+rVV10 single point of a slab in our DFT code, 7 runs (36 to 116 atoms): 29 to 350 s each on 16 vCPUs (AMD EPYC, Intel Xeon)."]}